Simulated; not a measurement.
{"material": "Hf0.5Zr0.5O2 with Tm on 6.25% of the cation sites and compensating vacancies on 1.56% of the O sites, stress-free", "wanted": "its permittivity, stiffness and piezoelectric constants", "series": ["Hf0.5Zr0.5O2 with 2 X on cation sites and 1 anion vacancy, in a cell of 32 formula units, stress-free: the element X changes", "Fluorite oxides with 2 Tm on cation sites and 1 anion vacancy, in a cell of 32 formula units, stress-free: the host changes", "Hf0.5Zr0.5O2 with 2n Tm on cation sites and n anion vacancies, in a cell of 32 formula units, stress-free: the number n changes"], "method": "Plane-wave PAW DFT in our DFT code, at 0 K, in a neutral periodic cell of 32 formula units, Hf15Zr15Tm2O63, with a smooth cutoff centred at 570 eV (510 in HSE06). Structures were searched with the learned potential PET-MAD, and relaxed on the forces of r²SCAN+rVV10. The cations are in one fixed quasi-random arrangement. Vacancies and guest anions are on the lowest sites that a search of each stress-free phase found. The search for the tetragonal phase leans against forms in which Hf and Zr lose their eighth bond, so such a form can lie lower. The cell's edges are relaxed and its angles held, but for the monoclinic one. The 4f shell of Tm is held in the core. Values in r²SCAN, PBEsol, LDA and HSE06 are each relaxed again in that functional, on its own lattice. Gaps are between the last filled and the first empty level on four k-points that include Γ, after a search for lower electronic states. Optical permittivities and Born charges are by perturbation theory, on k-points that our DFT code refines. The ions' harmonic response, the stiffness and the Berry phases are by finite differences on the k-point (¼, ¼, ¼), and in HSE06 on those four points.", "definitions": "Permittivities are relative and at fixed strain, stiffnesses are at fixed field, and piezoelectric constants are the proper ones. All are those of one domain, with no part from moving walls, hopping defects or a change of phase. Axes 1, 2 and 3 are x, y and z, which lie along or near each cell's a, b and c. In the polar phase a is the long axis, and c points along the polarisation as counted from the fluorite structure. The tetragonal phase has a cell like the fluorite's, and its fourfold axis is that of its largest shift, which is usually a. d33f is along c, with the plane across it clamped. A mean is a third of the trace. The effective polar frequency is that at which one vibration with all the Born charges' strength would give the ions' part of the permittivity. The shifts are means along axis 3, for a field or a strain along it, and linearity is tested only there. Coordinations are Hoppe's effective ones.", "known_errors": ["Mean errors of r²SCAN+rVV10 against measurements at room temperature, with marks that were set beforehand: monoclinic and polar fluorites' static permittivity, 17% on 4 values (mark 25%); bulk yttria-stabilised zirconia's static permittivity, 21% on 4 values (mark 20%) and 44% on 1 change with doping, which misses; doped tetragonal and cubic films' static permittivity, 41% on 6 values (mark 25%), which misses; yttria-stabilised zirconia's optical permittivity, 9% on 1 value (mark 10%).", "For HfO2 and its alloys alone, the sizes were off by these amounts: static permittivity −31 to +145% (8 values).", "For ZrO2 and its alloys alone, the sizes were off by these amounts: static permittivity −11 to +27% (6 values); optical permittivity +9% (1 value).", "Laboratories differ by up to about half on these permittivities. Stiffnesses, piezoelectric constants, strained films and uncompensated vacancies weren't checked against measurements.", "Against denser k-meshes, in one or two doped cells, the semilocal permittivities, stiffnesses and e33 moved by 0.2% at most, and the shears' e by under 2%, but the one k-point splits tetragonal HfO2's two equal principal values by up to 6%.", "In 16 polar cells VASP, along our DFT code's patterns of shifts, differed on average by 2.9% in the ions' part of ε33, 3.7% in e33 and 0.6% in C33.", "In 3 doped hafnias, the standard deviation between two or three quasi-random arrangements was 0 to 2% in the monoclinic phase's mean static permittivity, 1 to 5% in the polar one's, 18 to 39% in the tetragonal one's and 7 to 43% in e33.", "In 5 doped zirconias, the standard deviation between two or three quasi-random arrangements was 0 to 1% in the monoclinic phase's mean static permittivity, 1 to 10% in the polar one's, 2 to 7% in the tetragonal one's and 3 to 32% in e33."], "phases": {"polar orthorhombic (Pca2₁)": {"mean_static_permittivity": {"r²SCAN+rVV10": 22.7, "r²SCAN": 23.4, "PBEsol": 24.0, "LDA": 22.7, "HSE06": 22.6}, "static_permittivity_11_22_33": {"r²SCAN+rVV10": [19.7, 23.9, 24.4], "r²SCAN": [20.2, 24.9, 25.1], "PBEsol": [20.9, 25.8, 25.2], "LDA": [19.8, 24.2, 23.9], "HSE06": [19.5, 23.8, 24.4]}, "mean_optical_permittivity": {"r²SCAN+rVV10": 4.82, "r²SCAN": 4.8, "PBEsol": 5.25, "LDA": 5.25, "HSE06": 4.48}, "e33_C_per_m2": {"r²SCAN+rVV10": -1.39, "r²SCAN": -1.22, "PBEsol": -1.3, "LDA": -1.48, "HSE06": -1.17}, "e31_C_per_m2": {"r²SCAN+rVV10": -1.26, "r²SCAN": -1.5, "PBEsol": -1.22, "LDA": -0.89, "HSE06": -1.57}, "e32_C_per_m2": {"r²SCAN+rVV10": -1.55, "r²SCAN": -1.52, "PBEsol": -1.46, "LDA": -1.43, "HSE06": -1.45}, "e15_C_per_m2": {"r²SCAN+rVV10": -0.18, "r²SCAN": -0.23, "PBEsol": -0.18, "LDA": -0.1, "HSE06": -0.25}, "e24_C_per_m2": {"r²SCAN+rVV10": 0.66, "r²SCAN": 0.65, "PBEsol": 0.7, "LDA": 0.72, "HSE06": 0.57}, "d33_pm_per_V": {"r²SCAN+rVV10": -2.3, "r²SCAN": -1.6, "PBEsol": -2.1, "LDA": -2.9, "HSE06": -1.4}, "d31_pm_per_V": {"r²SCAN+rVV10": -1.6, "r²SCAN": -2.8, "PBEsol": -1.6, "LDA": -0.1, "HSE06": -3.2}, "d32_pm_per_V": {"r²SCAN+rVV10": -2.6, "r²SCAN": -2.4, "PBEsol": -2.6, "LDA": -2.6, "HSE06": -2.1}, "d15_pm_per_V": {"r²SCAN+rVV10": -2.1, "r²SCAN": -3.0, "PBEsol": -2.3, "LDA": -1.2, "HSE06": -3.3}, "d24_pm_per_V": {"r²SCAN+rVV10": 7.5, "r²SCAN": 7.6, "PBEsol": 8.6, "LDA": 8.5, "HSE06": 6.5}, "d33f_pm_per_V": {"r²SCAN+rVV10": -3.66, "r²SCAN": -3.18, "PBEsol": -3.54, "LDA": -3.89, "HSE06": -2.97}, "C11_C22_C33_GPa": {"r²SCAN+rVV10": [378, 388, 382], "r²SCAN": [358, 387, 385], "PBEsol": [363, 373, 369], "LDA": [397, 392, 382], "HSE06": [352, 397, 396]}, "C23_C13_C12_GPa": {"r²SCAN+rVV10": [128, 117, 152], "r²SCAN": [128, 109, 141], "PBEsol": [127, 117, 148], "LDA": [135, 134, 167], "HSE06": [130, 105, 138]}, "C44_C55_C66_GPa": {"r²SCAN+rVV10": [87, 83, 119], "r²SCAN": [85, 78, 115], "PBEsol": [81, 78, 113], "LDA": [85, 86, 122], "HSE06": [88, 76, 114]}, "Hill_bulk_and_shear_moduli_GPa": {"r²SCAN+rVV10": [216, 106], "r²SCAN": [209, 103], "PBEsol": [209, 100], "LDA": [227, 106], "HSE06": [210, 105]}, "gap_eV": {"r²SCAN+rVV10": 3.78, "r²SCAN": 3.86, "PBEsol": 3.39, "LDA": 3.35, "HSE06": 4.98}, "lattice_constants_A": {"r²SCAN+rVV10": [5.259, 5.052, 5.088], "r²SCAN": [5.274, 5.064, 5.103], "PBEsol": [5.251, 5.047, 5.081], "LDA": [5.204, 5.01, 5.039], "HSE06": [5.266, 5.06, 5.098]}, "what_explains_them_in_r²SCAN+rVV10": {"volume_per_cation_site_A3": 33.8, "density_g_per_cm3": 8.277, "by_element": {"Tm": {"coordination": 6.4, "bond_A": 2.238, "bader_charge_e": 2.2, "mean_born_charge_e": 3.9, "shift_against_O_pm_per_MV_per_cm": 1.0, "shift_against_O_pm_per_percent_of_strain": -1.61}, "Hf": {"coordination": 6.7, "bond_A": 2.131, "bader_charge_e": 2.73, "mean_born_charge_e": 5.21, "shift_against_O_pm_per_MV_per_cm": 0.78, "shift_against_O_pm_per_percent_of_strain": -1.02}, "Zr": {"coordination": 6.6, "bond_A": 2.142, "bader_charge_e": 2.69, "mean_born_charge_e": 5.29, "shift_against_O_pm_per_MV_per_cm": 0.84, "shift_against_O_pm_per_percent_of_strain": -1.03}, "O": {"coordination": 3.4, "bond_A": 2.139, "bader_charge_e": -1.36, "mean_born_charge_e": -2.63}}, "largest_shear_stress_that_the_held_shape_leaves_GPa": 0.6, "anions'_mean_polar_shift_A": 0.273, "vacancies'_and_guest_anions'_sites": [{"what": "anion vacancy", "bonded_sites": ["Hf", "Tm", "Zr"], "nearest_dopant_A": 2.0}], "effective_polar_frequency_per_cm": 304, "ions'_part_of_the_permittivity_33": {"linear": 19.6, "between fields of ±1 MV/cm": 19.6}, "with_the_ions_clamped": {"e33_C_per_m2": 0.6, "C33_GPa": 431}, "ions'_part_of_e33_C_per_m2": {"linear": -1.99, "between strains of ±0.5%": -1.99}}}, "tetragonal (P4₂/nmc)": {"mean_static_permittivity": {"r²SCAN+rVV10": 46.4, "r²SCAN": 58.9, "PBEsol": 49.2, "LDA": 38.6, "HSE06": 50.0}, "static_permittivity's_principal_values": {"r²SCAN+rVV10": [20.3, 54.1, 64.9], "r²SCAN": [20.2, 65.9, 90.6], "PBEsol": [21.8, 57.3, 68.4], "LDA": [22.5, 44.1, 49.1], "HSE06": [20.4, 58.2, 71.4]}, "mean_optical_permittivity": {"r²SCAN+rVV10": 4.88, "r²SCAN": 4.85, "PBEsol": 5.32, "LDA": 5.35, "HSE06": 4.55}, "Hill_bulk_and_shear_moduli_GPa": {"r²SCAN+rVV10": [200, 73]}, "gap_eV": {"r²SCAN+rVV10": 4.65, "r²SCAN": 4.68, "PBEsol": 4.1, "LDA": 4.03, "HSE06": 5.82}, "lattice_constants_A": {"r²SCAN+rVV10": [5.165, 5.077, 5.085], "r²SCAN": [5.19, 5.089, 5.096], "PBEsol": [5.151, 5.07, 5.077], "LDA": [5.087, 5.029, 5.038], "HSE06": [5.172, 5.081, 5.087]}, "share_of_Hf_and_Zr_with_eight_bonds_of_those_that_vacancies_allow": {"r²SCAN+rVV10": 0.99, "r²SCAN": 0.99, "PBEsol": 0.99, "LDA": 0.99, "HSE06": 0.99}, "what_explains_them_in_r²SCAN+rVV10": {"volume_per_cation_site_A3": 33.33, "density_g_per_cm3": 8.394, "by_element": {"Tm": {"coordination": 7.7, "bond_A": 2.298, "bader_charge_e": 2.23, "mean_born_charge_e": 3.96, "shift_against_O_pm_per_MV_per_cm": 1.96}, "Hf": {"coordination": 6.6, "bond_A": 2.138, "bader_charge_e": 2.73, "mean_born_charge_e": 5.28, "shift_against_O_pm_per_MV_per_cm": 2.26}, "Zr": {"coordination": 6.9, "bond_A": 2.162, "bader_charge_e": 2.7, "mean_born_charge_e": 5.39, "shift_against_O_pm_per_MV_per_cm": 2.1}, "O": {"coordination": 3.4, "bond_A": 2.158, "bader_charge_e": -1.36, "mean_born_charge_e": -2.67}}, "largest_shear_stress_that_the_held_shape_leaves_GPa": 0.5, "anions'_mean_tetragonal_shift_along_a_b_c_A": [0.22, 0.01, 0.05], "vacancies'_and_guest_anions'_sites": [{"what": "anion vacancy", "bonded_sites": ["Hf", "Hf", "Zr", "Zr"], "nearest_dopant_A": 4.0}], "effective_polar_frequency_per_cm": 202, "ions'_part_of_the_permittivity_33": {"linear": 53.6, "between fields of ±1 MV/cm": 54.4}}}, "monoclinic (P2₁/c)": {"mean_static_permittivity": {"r²SCAN+rVV10": 18.0, "r²SCAN": 18.4, "PBEsol": 18.9, "LDA": 18.0, "HSE06": 17.8}, "static_permittivity's_principal_values": {"r²SCAN+rVV10": [15.2, 18.7, 20.1], "r²SCAN": [15.7, 19.0, 20.6], "PBEsol": [16.0, 19.5, 21.2], "LDA": [15.1, 18.5, 20.2], "HSE06": [15.4, 18.2, 19.7]}, "mean_optical_permittivity": {"r²SCAN+rVV10": 4.65, "r²SCAN": 4.62, "PBEsol": 5.03, "LDA": 5.05, "HSE06": 4.32}, "Hill_bulk_and_shear_moduli_GPa": {"r²SCAN+rVV10": [191, 93]}, "gap_eV": {"r²SCAN+rVV10": 4.09, "r²SCAN": 4.15, "PBEsol": 3.65, "LDA": 3.59, "HSE06": 5.29}, "lattice_constants_A": {"r²SCAN+rVV10": [5.304, 5.143, 5.207], "r²SCAN": [5.332, 5.163, 5.208], "PBEsol": [5.304, 5.142, 5.197], "LDA": [5.252, 5.098, 5.162], "HSE06": [5.33, 5.167, 5.194]}, "what_explains_them_in_r²SCAN+rVV10": {"angles_deg": [90.0, 90.0, 99.2], "volume_per_cation_site_A3": 35.05, "density_g_per_cm3": 7.983, "by_element": {"Tm": {"coordination": 6.8, "bond_A": 2.251, "bader_charge_e": 2.21, "mean_born_charge_e": 3.86, "shift_against_O_pm_per_MV_per_cm": 0.51}, "Hf": {"coordination": 6.6, "bond_A": 2.123, "bader_charge_e": 2.72, "mean_born_charge_e": 5.13, "shift_against_O_pm_per_MV_per_cm": 0.53}, "Zr": {"coordination": 6.6, "bond_A": 2.137, "bader_charge_e": 2.68, "mean_born_charge_e": 5.22, "shift_against_O_pm_per_MV_per_cm": 0.53}, "O": {"coordination": 3.4, "bond_A": 2.136, "bader_charge_e": -1.36, "mean_born_charge_e": -2.59}}, "largest_shear_stress_that_the_held_shape_leaves_GPa": 0.5, "vacancies'_and_guest_anions'_sites": [{"what": "anion vacancy", "bonded_sites": ["Hf", "Hf", "Zr"], "nearest_dopant_A": 3.6}], "effective_polar_frequency_per_cm": 346, "ions'_part_of_the_permittivity_33": {"linear": 13.9, "between fields of ±1 MV/cm": 13.9}}}}, "changes": {"from": "Hf0.5Zr0.5O2, stress-free", "the polar phase's mean static permittivity": {"r²SCAN+rVV10": -0.2, "r²SCAN": -0.2, "PBEsol": -0.2, "LDA": 0.0, "HSE06": -0.1, "methods_agree_on_the_sign": "too close to tell"}, "the polar phase's e33, in C/m²": {"r²SCAN+rVV10": 0.13, "r²SCAN": 0.15, "PBEsol": 0.14, "LDA": 0.13, "HSE06": 0.18, "methods_agree_on_the_sign": "yes"}, "the polar phase's d33 with its plane clamped, in pm/V": {"r²SCAN+rVV10": 0.22, "r²SCAN": 0.3, "PBEsol": 0.28, "LDA": 0.27, "HSE06": 0.35, "methods_agree_on_the_sign": "yes"}, "the tetragonal phase's mean static permittivity": {"r²SCAN+rVV10": -13.8, "r²SCAN": -18.4, "PBEsol": -14.2, "LDA": -7.6, "HSE06": -12.9, "methods_agree_on_the_sign": "yes"}, "the monoclinic phase's mean static permittivity": {"r²SCAN+rVV10": -0.5, "r²SCAN": -0.4, "PBEsol": -0.5, "LDA": -0.5, "HSE06": -0.3, "methods_agree_on_the_sign": "yes"}}, "r²SCAN+rVV10_structure_of_the_polar_phase": {"cell_A": [[10.518, 0.0, 0.0], [0.0, 10.105, 0.0], [0.0, 0.0, 10.176]], "fractional_positions": {"Tm": "0.9873 0.9944 0.9979; 0.7675 0.4830 0.7417", "Hf": "0.9842 0.9902 0.5017; 0.0187 0.7591 0.2504; 0.9845 0.4908 0.4968; 0.0160 0.2580 0.7501; 0.7354 0.7586 0.4984; 0.7339 0.2560 0.4980; 0.4984 0.7634 0.7405; 0.5145 0.7586 0.2487; 0.4860 0.4905 0.0030; 0.4865 0.4883 0.5034; 0.5162 0.2574 0.7513; 0.2663 0.9909 0.2481; 0.2343 0.7578 0.0000; 0.2323 0.7583 0.4979; 0.2332 0.2613 0.0031", "Zr": "0.0163 0.7561 0.7501; 0.9848 0.4912 0.0000; 0.0173 0.2588 0.2495; 0.7656 0.9887 0.7471; 0.7680 0.9942 0.2552; 0.7409 0.7672 0.0177; 0.7658 0.4919 0.2513; 0.7355 0.2584 0.0018; 0.4840 0.9920 0.9969; 0.4838 0.9939 0.4974; 0.5148 0.2591 0.2499; 0.2597 0.9932 0.7501; 0.2674 0.4890 0.7507; 0.2676 0.4927 0.2518; 0.2336 0.2572 0.4998", "O": "0.8583 0.8495 0.8733; 0.8828 0.8518 0.6242; 0.8690 0.8545 0.3780; 0.8805 0.8519 0.1332; 0.9283 0.5956 0.8244; 0.8231 0.5918 0.5572; 0.9372 0.5885 0.3146; 0.8130 0.5885 0.0640; 0.8733 0.3449 0.8764; 0.8854 0.3507 0.6208; 0.8652 0.3558 0.3751; 0.8841 0.3598 0.1265; 0.9311 0.0870 0.8028; 0.8129 0.0841 0.5626; 0.9357 0.0901 0.3229; 0.8124 0.0943 0.0786; 0.6147 0.8592 0.8733; 0.6288 0.8894 0.6247; 0.6151 0.8909 0.3756; 0.6323 0.8996 0.1273; 0.5821 0.6465 0.5933; 0.6843 0.6627 0.3199; 0.5717 0.6576 0.0723; 0.6148 0.3926 0.8763; 0.6286 0.3822 0.6199; 0.6170 0.3956 0.3749; 0.6331 0.3938 0.1258; 0.6781 0.1507 0.8255; 0.5669 0.1549 0.5729; 0.6811 0.1602 0.3226; 0.5629 0.1605 0.0694; 0.3618 0.8557 0.8713; 0.3785 0.8568 0.6192; 0.3646 0.8545 0.3709; 0.3865 0.8555 0.1213; 0.4475 0.5919 0.8251; 0.3262 0.5961 0.5755; 0.4369 0.5929 0.3268; 0.3212 0.5925 0.0722; 0.3681 0.3554 0.8754; 0.3847 0.3549 0.6258; 0.3684 0.3577 0.3771; 0.3830 0.3560 0.1254; 0.4338 0.0856 0.8159; 0.3155 0.0902 0.5693; 0.4336 0.0894 0.3185; 0.3170 0.0889 0.0678; 0.1194 0.8863 0.8702; 0.1323 0.8933 0.6215; 0.1165 0.8950 0.3750; 0.1398 0.8887 0.1281; 0.1866 0.6544 0.8224; 0.0719 0.6558 0.5701; 0.1843 0.6597 0.3222; 0.0666 0.6615 0.0699; 0.1185 0.3938 0.8753; 0.1343 0.3942 0.6257; 0.1175 0.3942 0.3751; 0.1364 0.4007 0.1257; 0.1810 0.1589 0.8251; 0.0671 0.1585 0.5702; 0.1862 0.1593 0.3194; 0.0713 0.1708 0.0744"}}, "run_times": ["one phase's search with PET-MAD, and its r²SCAN+rVV10 relaxations in our DFT code, 6 runs (95 atoms): 658 to 2,381 s each on 8 vCPUs (AMD EPYC, Intel Xeon).", "r²SCAN+rVV10 relaxations and responses to fields and strains, for 3 phases, in our DFT code (95 atoms): 11,614 s on 16 vCPUs (Intel Xeon).", "the phases relaxed again in r²SCAN, in our DFT code, with steps from PET-MAD (95 atoms): 206 s on 8 vCPUs (AMD EPYC).", "r²SCAN relaxations and responses to fields and strains, for 3 phases, in our DFT code (95 atoms): 2,248 s on 16 vCPUs (AMD EPYC).", "the phases relaxed again in PBEsol, in our DFT code, with steps from PET-MAD (95 atoms): 138 s on 8 vCPUs (AMD EPYC).", "PBEsol relaxations and responses to fields and strains, for 3 phases, in our DFT code (95 atoms): 1,488 s on 16 vCPUs (AMD EPYC).", "the phases relaxed again in LDA, in our DFT code, with steps from PET-MAD (95 atoms): 156 s on 8 vCPUs (AMD EPYC).", "LDA relaxations and responses to fields and strains, for 3 phases, in our DFT code (95 atoms): 1,197 s on 16 vCPUs (AMD EPYC).", "HSE06 relaxations and responses to fields and strains, for 3 phases, in our DFT code (95 atoms): 473 s on one H100."]}